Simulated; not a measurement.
{"material": "amorphous Y₀.₉Ga₀.₁O₁.₅ on monolayer MoS₂", "family": "amorphous insulators on monolayer channels", "design": {"channel": "MoS2", "host": "Y", "guest": "Ga", "share": 0.1, "nitrogen": 0}, "what": "one cell of amorphous Y₀.₉Ga₀.₁O₁.₅", "formula": "Ga4Y36O60", "method": "Quenched from the melt with the learned potential PET-MAD, which also gave the vibrations, and relaxed with its cell in r²SCAN (our DFT code). The gap with vibrations is from one snapshot, so its difference from the gap at rest is noisy. A gap is at Γ. It passes over one filled level for every 20 anions, and up to as many empty ones that are spread over fewer than ten atoms. The optical permittivity is from r²SCAN in VASP.", "check_against_measurements": {"summary": "This method failed its check, against 20 barriers for holes by photoemission on MoS₂ and WS₂ of one or more layers. A change of insulator was 1.31 eV off (root mean square), where 0.5 was allowed and predicting no change gives 1.28. The values were 1.0 eV off, and the worst, one each of TiO₂ and ZnO, 2.5 eV. Three changes of channel on silica were 0.95 eV off, against 0.57. Six conduction edges by internal photoemission were from 0.4 eV too low to 1.4 eV too high. These figures are from before hydrogen was tethered to the anions in the melt. The channel's gap, which the barrier for electrons subtracts, is unchecked, as are the density, the permittivity and the bonds.", "properties": {}}, "caveats": ["By our own rule, a cell is partly crystallised if its cations' strongest Bragg peak is over half a perfect crystal's. Glassy ones have 0.15 to 0.4 of it, and some lie between.", "The hybrid's gaps of these glasses can miss those of real films by about 2 eV either way. Silica's is 9.9 eV against a measured 8.9 (Afanas'ev and Stesmans, 2000)."], "quench_ps": 13.8, "partly_crystallised": false, "density_g_cm3": 4.935, "optical_permittivity_zz": 3.702, "gap_ev": {"r2scan": 3.978, "hse06": 4.992, "dielectric_dependent_pbe0": 5.908, "dielectric_dependent_pbe0_with_vibrations": 5.799}, "cations": {"Ga": {"anions_around": 4.0, "median_bond_angstrom": 1.854}, "Y": {"anions_around": 6.222, "median_bond_angstrom": 2.298}}, "largest_force_left_ev_angstrom": 0.029, "structure_from_learned_potential": {"lattice_angstrom": [[11.495, 0.0, 0.0], [0.0, 11.495, 0.0], [0.0, 0.0, 11.495]], "sites_fractional": [["O", 0.912, 0.8832, 0.293], ["Y", 0.1747, 0.6112, 0.3536], ["O", 0.2939, 0.754, 0.3737], ["O", 0.3185, 0.2981, 0.057], ["Y", 0.8812, 0.3687, 0.743], ["Y", 0.4383, 0.459, 0.0607], ["O", 0.0273, 0.6897, 0.4456], ["Y", 0.252, 0.1425, 0.4121], ["O", 0.28, 0.7941, 0.7236], ["O", 0.1302, 0.0177, 0.876], ["Y", 0.9099, 0.6261, 0.5802], ["O", 0.8515, 0.9864, 0.8096], ["Y", 0.1123, 0.845, 0.7984], ["O", 0.7947, 0.7711, 0.6241], ["O", 0.161, 0.6837, 0.8984], ["Y", 0.9784, 0.4722, 0.0914], ["Y", 0.1798, 0.3474, 0.8975], ["Y", 0.2508, 0.862, 0.5328], ["O", 0.5799, 0.5674, 0.1256], ["Y", 0.7159, 0.111, 0.7231], ["O", 0.0556, 0.6587, 0.1963], ["O", 0.8325, 0.3307, 0.1245], ["Y", 0.6777, 0.4659, 0.5245], ["Ga", 0.5274, 0.0351, 0.9875], ["O", 0.6555, 0.8614, 0.4086], ["O", 0.2948, 0.1936, 0.8409], ["O", 0.3727, 0.2865, 0.333], ["O", 0.9218, 0.0543, 0.0794], ["O", 0.5775, 0.3227, 0.1215], ["Y", 0.2406, 0.1185, 0.0235], ["Y", 0.4072, 0.4075, 0.4791], ["O", 0.387, 0.6442, 0.9885], ["Y", 0.7568, 0.1955, 0.4469], ["O", 0.4001, 0.043, 0.3447], ["O", 0.1678, 0.9655, 0.3862], ["O", 0.6725, 0.3489, 0.3759], ["O", 0.6263, 0.0961, 0.3527], ["O", 0.047, 0.3834, 0.2441], ["O", 0.3021, 0.5375, 0.2107], ["Y", 0.8935, 0.6923, 0.306], ["Y", 0.3065, 0.9131, 0.2424], ["Y", 0.51, 0.0212, 0.501], ["Ga", 0.7921, 0.6991, 0.0475], ["O", 0.8111, 0.0267, 0.5454], ["O", 0.5279, 0.4221, 0.6435], ["O", 0.4621, 0.8098, 0.2136], ["Y", 0.7348, 0.9634, 0.253], ["O", 0.1778, 0.1568, 0.2216], ["Y", 0.697, 0.4497, 0.2173], ["Y", 0.4689, 0.8529, 0.7338], ["O", 0.719, 0.8019, 0.1471], ["O", 0.8315, 0.5821, 0.1494], ["O", 0.1621, 0.4829, 0.0315], ["O", 0.9169, 0.7811, 0.9831], ["O", 0.8103, 0.2291, 0.8613], ["O", 0.1804, 0.49, 0.7567], ["O", 0.4479, 0.4412, 0.8678], ["Y", 0.0004, 0.8856, 0.1199], ["Y", 0.1335, 0.3647, 0.5909], ["O", 0.3242, 0.0357, 0.5805], ["O", 0.5596, 0.1634, 0.6159], ["O", 0.2292, 0.4669, 0.4608], ["Ga", 0.7273, 0.8885, 0.5494], ["O", 0.9806, 0.703, 0.7501], ["O", 0.9773, 0.4558, 0.6072], ["Y", 0.4968, 0.1706, 0.2304], ["O", 0.0585, 0.2551, 0.7594], ["Y", 0.8135, 0.8052, 0.8096], ["Y", 0.3253, 0.6126, 0.8102], ["O", 0.0741, 0.2375, 0.0134], ["Y", 0.9645, 0.1167, 0.8985], ["O", 0.4457, 0.838, 0.537], ["O", 0.5161, 0.8926, 0.9211], ["O", 0.5748, 0.15, 0.8796], ["Y", 0.1873, 0.112, 0.6964], ["O", 0.6396, 0.0678, 0.1078], ["O", 0.7949, 0.5826, 0.4226], ["Y", 0.2171, 0.6623, 0.0805], ["O", 0.0962, 0.174, 0.5213], ["Y", 0.4525, 0.2664, 0.7422], ["O", 0.3114, 0.2815, 0.6048], ["O", 0.7616, 0.5211, 0.6946], ["O", 0.6957, 0.6818, 0.9185], ["O", 0.404, 0.0527, 0.0936], ["O", 0.4951, 0.6731, 0.7468], ["Y", 0.7086, 0.2234, 0.022], ["Y", 0.497, 0.7314, 0.386], ["Y", 0.6044, 0.5394, 0.7963], ["Y", 0.5401, 0.7456, 0.0582], ["O", 0.8918, 0.123, 0.337], ["Ga", 0.0572, 0.5815, 0.8265], ["O", 0.9604, 0.4765, 0.8935], ["O", 0.0944, 0.9396, 0.6305], ["O", 0.7747, 0.2757, 0.6167], ["O", 0.6251, 0.9387, 0.6681], ["Y", 0.2289, 0.3586, 0.2096], ["Y", 0.9847, 0.2047, 0.1942], ["O", 0.5252, 0.5516, 0.4316], ["Y", 0.9947, 0.0077, 0.4626], ["O", 0.1863, 0.8703, 0.1015]]}, "structure_after_r2scan": {"lattice_angstrom": [[11.635, -0.116, -0.197], [-0.116, 11.422, -0.33], [-0.197, -0.33, 11.254]], "sites_fractional": [["O", 0.9152, 0.8898, 0.294], ["Y", 0.1294, 0.6051, 0.3518], ["O", 0.2619, 0.7453, 0.3519], ["O", 0.3247, 0.3104, 0.0502], ["Y", 0.88, 0.367, 0.753], ["Y", 0.4655, 0.4525, 0.073], ["O", 0.9862, 0.6866, 0.4299], ["Y", 0.2559, 0.1535, 0.4098], ["O", 0.2749, 0.7859, 0.7047], ["O", 0.1226, 0.0211, 0.8641], ["Y", 0.9022, 0.6071, 0.5744], ["O", 0.8441, 0.9714, 0.814], ["Y", 0.1143, 0.8441, 0.7835], ["O", 0.815, 0.768, 0.617], ["O", 0.1766, 0.6977, 0.9059], ["Y", 0.9796, 0.5006, 0.1009], ["Y", 0.1775, 0.3452, 0.9032], ["Y", 0.2548, 0.8624, 0.5192], ["O", 0.5736, 0.592, 0.1823], ["Y", 0.717, 0.1033, 0.7266], ["O", 0.0774, 0.6779, 0.1706], ["O", 0.8374, 0.3498, 0.1311], ["Y", 0.6587, 0.4497, 0.5383], ["Ga", 0.5273, 0.0421, 0.9808], ["O", 0.6816, 0.849, 0.4076], ["O", 0.2921, 0.1959, 0.836], ["O", 0.3719, 0.2961, 0.3371], ["O", 0.9255, 0.0486, 0.0963], ["O", 0.5818, 0.3324, 0.1543], ["Y", 0.2389, 0.1124, 0.0226], ["Y", 0.3847, 0.4173, 0.4945], ["O", 0.4078, 0.6053, 0.965], ["Y", 0.7541, 0.1876, 0.4576], ["O", 0.4043, 0.0504, 0.3485], ["O", 0.1738, 0.9711, 0.3779], ["O", 0.6663, 0.3314, 0.3829], ["O", 0.641, 0.0771, 0.335], ["O", 0.0595, 0.4207, 0.256], ["O", 0.3302, 0.5393, 0.2266], ["Y", 0.814, 0.73, 0.3345], ["Y", 0.3051, 0.9206, 0.2379], ["Y", 0.5346, 0.9854, 0.4702], ["Ga", 0.7903, 0.7107, 0.0572], ["O", 0.8246, 0.0298, 0.5541], ["O", 0.5055, 0.4057, 0.6628], ["O", 0.4075, 0.779, 0.1699], ["Y", 0.7691, 0.0015, 0.2118], ["O", 0.1735, 0.1804, 0.2318], ["Y", 0.7073, 0.4594, 0.2481], ["Y", 0.4667, 0.8565, 0.7147], ["O", 0.7076, 0.8196, 0.1457], ["O", 0.8294, 0.6065, 0.1688], ["O", 0.1653, 0.4864, 0.0431], ["O", 0.914, 0.7795, 0.988], ["O", 0.8171, 0.2227, 0.8667], ["O", 0.1771, 0.4879, 0.7639], ["O", 0.5919, 0.4094, 0.933], ["Y", 0.0193, 0.8659, 0.1353], ["Y", 0.1213, 0.3616, 0.5934], ["O", 0.3471, 0.0228, 0.6253], ["O", 0.5756, 0.1412, 0.5848], ["O", 0.2149, 0.4906, 0.4846], ["Ga", 0.746, 0.8878, 0.5559], ["O", 0.9873, 0.6929, 0.7504], ["O", 0.9587, 0.4333, 0.5959], ["Y", 0.5124, 0.1827, 0.2446], ["O", 0.0563, 0.2602, 0.7566], ["Y", 0.8155, 0.7873, 0.8096], ["Y", 0.3187, 0.624, 0.7897], ["O", 0.077, 0.2353, 0.0197], ["Y", 0.9559, 0.1035, 0.9144], ["O", 0.4401, 0.8213, 0.5007], ["O", 0.5061, 0.8915, 0.9166], ["O", 0.5667, 0.1379, 0.8558], ["Y", 0.1773, 0.1097, 0.6947], ["O", 0.6484, 0.0951, 0.0865], ["O", 0.7687, 0.5624, 0.4225], ["Y", 0.2491, 0.6566, 0.0907], ["O", 0.0942, 0.1713, 0.5151], ["Y", 0.446, 0.2136, 0.7081], ["O", 0.2985, 0.268, 0.5871], ["O", 0.7575, 0.5269, 0.7025], ["O", 0.6913, 0.6827, 0.9257], ["O", 0.4119, 0.0665, 0.0935], ["O", 0.4897, 0.6742, 0.7421], ["Y", 0.6911, 0.2669, 0.0049], ["Y", 0.4502, 0.6718, 0.3366], ["Y", 0.6016, 0.5371, 0.8043], ["Y", 0.5399, 0.7489, 0.0453], ["O", 0.8904, 0.135, 0.3347], ["Ga", 0.0658, 0.5877, 0.8422], ["O", 0.9638, 0.4875, 0.9023], ["O", 0.0973, 0.9348, 0.6157], ["O", 0.7578, 0.2777, 0.6321], ["O", 0.6303, 0.9249, 0.6606], ["Y", 0.236, 0.3672, 0.2053], ["Y", 0.9855, 0.2246, 0.2004], ["O", 0.5147, 0.5386, 0.4475], ["Y", 0.9969, 0.0081, 0.4522], ["O", 0.1867, 0.9284, 0.0911]]}, "run_times": ["r²SCAN and HSE06 on the channel in our DFT code, 2 runs (3 to 12 atoms): 8 to 30 s each on 16 vCPUs (AMD EPYC, Intel Xeon).", "melt, quench and vibrations of the glass with PET-MAD, 6 runs (100 atoms): 735 to 2,559 s each on 4 vCPUs (AMD EPYC, Intel Xeon).", "r²SCAN relaxation of the glass in our DFT code, 6 runs (100 atoms): 115 to 402 s each on 16 vCPUs (AMD EPYC, Intel Xeon).", "levels of the glass in our DFT code, once with HSE06 and twice with dielectric-dependent PBE0, 6 runs (100 atoms): 218 to 368 s each on 16 vCPUs (AMD EPYC).", "melt and quench of the film with PET-MAD, 16 runs (122 atoms): 1,410 to 2,651 s each on 4 vCPUs (AMD EPYC).", "relaxation of the sheet on the film with PET-MAD and D3, 16 runs (158 atoms): 392 to 1,080 s each on 4 vCPUs (AMD EPYC).", "r²SCAN+rVV10 relaxation of the stack in our DFT code, 16 runs (158 atoms): 68 to 136 s each on 16 vCPUs (AMD EPYC, Intel Xeon)."]}